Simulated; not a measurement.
{"formula": "PtTeSe4", "space_group": "C2/m", "property": "point defect", "of": {"defect": "Pt on Te's site"}, "method": {"name": "r²SCAN+rVV10 supercell at one k-point, searched from several starting structures in PBEsol, corrected for its size, and set against HSE06's band edges", "program": "VASP 6.6.1, with our DFT code for the band edges and the permittivity, and pydefect 0.10.1 for the correction"}, "notes": ["Where Pt has a partly filled d or f shell, its levels are less sure, since r²SCAN misplaces such a shell.", "Each charge's spin was chosen at a k-point that splits degenerate levels, and in PBEsol unless another came close there, so a higher one may be the true one. An electron that might trap itself beside it wasn't sought. Only the nearest neighbours are listed, so longer bonds may be left out.", "The remaining notes are on the crystal's structure and ground state.", "Without spin–orbit coupling, a narrow gap in r²SCAN+rVV10 of a compound of Sb, Te, Hg or Tl can be too wide as well as too narrow."], "caution": "Some of these results are doubtful; see the notes after them.", "structure": {"cell": {"a": 12.075, "b": 3.797, "c": 6.588, "beta": 101.02}, "sites": [["Pt", "2a", 0, 0, 0], ["Te", "2d", 0, 0.5, 0.5], ["Se", "4i", 0.1329, 0, 0.3474], ["Se", "4i", 0.3791, 0, 0.0923]], "relaxed_in": "r²SCAN+rVV10", "starting_structure": "a calculated one from the Open Quantum Materials Database"}, "values": {"host_band_gap_eV": 0.43, "stable_charges": [0], "transition_levels": [], "formation_energy_with_fermi_level_at_valence_band_top_eV": {"0": -0.09}, "formation_energy_with_fermi_level_in_mid_gap_eV": -0.09, "growth_for_these_energies": {"favours_the_defect": "most", "chemical_potentials_from_elements_at_0_K_eV": {"Pt": -1.29, "Te": 0.0}, "in_equilibrium_with": ["the phases into which the crystal would decompose, in its place", "solid PtSe₂ from the Materials Project", "solid TeSe₂ from the Materials Project"]}}, "ground_state": {"method": "r²SCAN+rVV10", "program": "our DFT code", "energy_above_hull_meV_per_atom": 63, "magnetic_order": "none"}, "notes_on_the_results": {"notes": ["Charges from +2 to −2 were calculated, in a supercell of 48 atoms whose images lie 10.1 Å apart. There, at one mean-value k-point, away from Γ, VASP relaxed 17 defect structures with PBEsol, and then, with r²SCAN+rVV10, the best at each charge that the defect held. A relaxation stops, often at its first step in the second functional, once it is predicted to gain under 4 meV more in the first or 8 meV in the second, and that gain is counted. One that runs out of steps may have up to 50 meV left. The size correction (after Kumagai and Oba) uses a static permittivity of 13 to 63 by axis, from our DFT code's perturbation theory with r²SCAN. That functional gives this crystal a direct gap of only 0.40 eV, so the permittivity is a rough one, from a coarse k-mesh that avoids the points of high symmetry.", "Aligned by the mean electrostatic potential, HSE06's valence-band top lies 0.12 eV below r²SCAN+rVV10's, and its conduction-band bottom 0.20 eV above r²SCAN+rVV10's, whose gap is 0.11 eV with the supercell's settings. These values leave out spin–orbit coupling, which widens the ground state's gap by 0.02 eV. Unless it is said below, a deep level stays put while those edges move, so its depth changes by that edge's shift.", "The defect is neutral at every Fermi level, with no level in the gap.", "At a charge of 0, it has 6 Se at 2.54 Å, where Te had 6 Se at 2.80 Å.", "These energies put the crystal 63 meV per atom above its competing phases of other formulas, so it is taken as level with them, which narrows the chemical potentials' range or fixes them.", "No growth is in equilibrium with so unstable a crystal. Its own atoms' chemical potentials are on average 0.06 eV higher than those that are used, and one element's may be many times that, which would shift the formation energies, but not the levels. When neutral it costs about nothing, so it mixes freely with the host.", "The remaining notes are on the crystal's structure and ground state.", "The crystal's relaxation began in space group P-1 with 6 atoms in the primitive cell, and ended within 0.03 Å of the higher symmetry of space group C2/m."], "on_the_method": {"known_error": "This sort of defect wasn't checked systematically, but donors' levels deeper than 0.1 eV were 0.4 eV from measured ones on average, and anion vacancies' 0.6 eV; formation energies were 0.5 eV off for Schottky and Frenkel pairs, nearly all in halides, and a like calculation of neutral oxygen vacancies was 0.8 eV off."}}, "run_times": {"this_property": ["Our DFT code, r²SCAN single point, 2 runs (6 atoms): 6 s (72 k-points) and 15 s (288 k-points) on 4 vCPUs (AMD EPYC).", "Our DFT code, r²SCAN single point with band energies (6 atoms, 160 k-points, bands at 390 k-points): 10 s on 16 vCPUs (AMD EPYC).", "Our DFT code, r²SCAN single point with band energies, 2 runs (6 atoms, 160 k-points): 14 s (bands at 91 k-points) and 14 s (bands at 90 k-points) on 4 vCPUs (AMD EPYC).", "Our DFT code, HSE06 single point with band energies, 3 runs (6 atoms, 112 k-points): from 3.0 min (bands at 9 k-points) to 4.0 min (bands at 14 k-points) on 16 vCPUs (AMD EPYC), summing to 10 min.", "Our DFT code, HSE06 single point (6 atoms, 112 k-points): 87 s on 16 vCPUs (AMD EPYC).", "Our DFT code, r²SCAN single point with band energies (6 atoms, 128 k-points, bands at 4 k-points): 10 s on 4 vCPUs (AMD EPYC).", "Our DFT code, r²SCAN DFPT permittivity and Born charges with their ground state (6 atoms, 72 k-points): 91 s on 16 vCPUs (AMD EPYC).", "Our DFT code, r²SCAN DFPT Γ-point phonons with their ground state (6 atoms, 72 k-points): 4.5 min on 16 vCPUs (AMD EPYC).", "pydefect, finite-size charge corrections, 16 runs: 2 to 3 s each on 4 vCPUs, summing to 35 s.", "Its runs, timed or not, include those on the perfect crystal, and any on an element, but not those behind its hull of competing phases."]}}